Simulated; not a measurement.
{"formula": "CuSb2Xe4F20", "space_group": "I-4", "property": "band gap", "method": {"name": "HSE06, without phonons or spin–orbit coupling, but for the values that name the coupling", "program": "dft", "known_error": "In our tests on 44 magnetic insulators of 3d metals, HSE06 missed the measured gap, mostly an edge of absorption, by 0.7 eV on average, and was usually too wide."}, "notes": ["The least direct gap is taken within one spin.", "Excitations within a partly filled d shell can absorb light far below this gap.", "That is with the moments along c, and is only an estimate, since a magnet's band edges may be other states in the two methods.", "Coordinates of k are in the reciprocal axes of the conventional cell.", "The remaining notes are on the crystal's structure and ground state.", "r²SCAN+rVV10 can choose the wrong magnetic order, or give one to a crystal that really has none."], "caution": "The crystal's structure or ground state is in some doubt; see the notes after the results.", "values": {"band_gap_eV": 4.51, "gap_type": "between opposite spins", "valence_top_at": "zone-boundary point k = (1, 0, 0)", "conduction_bottom_at": "zone-boundary point k = (1, 0, 0)", "least_direct_gap_eV": 4.53, "least_direct_gap_at": "zone-boundary point k = (1, 0, 0)", "band_gap_with_spin_orbit_eV": 4.51, "sizes_of_the_largest_moments_within_atomic_spheres_μB": {"Cu": 0.83}}, "structure": {"cell": {"a": 10.731, "c": 8.249}, "sites": [["Cu", "2a", 0, 0, 0], ["Sb", "2b", 0, 0, 0.5], ["Sb", "2c", 0, 0.5, 0.25], ["Xe", "8g", 0.1553, 0.2727, 0.8675], ["F", "4e", 0, 0, 0.2676], ["F", "4f", 0, 0.5, 0.0196], ["F", "8g", 0.0265, 0.1757, 0.0161], ["F", "8g", 0.0512, 0.1683, 0.503], ["F", "8g", 0.1176, 0.6312, 0.2558], ["F", "8g", 0.1361, 0.768, 0.7755]], "relaxed_in": "r²SCAN+rVV10", "starting_structure": "a measured one from the Crystallography Open Database"}, "ground_state": {"method": "r²SCAN+rVV10", "program": "dft", "energy_above_hull_meV_per_atom": 0, "band_gap_eV": 1.45, "band_gap_with_spin_orbit_eV": 1.45, "magnetic_order": "ferromagnetic", "kind_of_order_is_decided_in_this_method": false}, "notes_on_the_results": {"notes": ["The valence top is in the minority spin, and the conduction bottom in the other.", "Spin–orbit coupling doesn't change the gap in r²SCAN+rVV10 on this structure, and so is taken not to change HSE06's.", "The remaining notes are on the crystal's structure and ground state.", "Its volume ends 7% smaller than in the measured structure from which it began. The calculation leaves out thermal and zero-point expansion.", "The magnetic order is undecided, since the lowest states are too close to rank with confidence. The spins lie 8.2 Å or more apart and hardly couple, so they would be paramagnetic at all but the lowest temperatures."]}, "run_times": {"this_property": ["HSE06 single point with band energies (27 atoms, 3×3×3 k-mesh, bands at 6 k-points, spin-polarised): 3.6 min on 16 vCPUs (AMD EPYC)."]}}